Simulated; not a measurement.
{"formula": "Sr4AuIn", "space_group": "Pnma", "property": "Bader charges", "method": {"name": "r²SCAN, with Bader's analysis of the density", "program": "our DFT code", "known_error": "In our tests on over 100 crystals, our DFT code's and VASP's mean charges of an element differed by 0.01 e in the median, and by about 0.3 e at most, in perchlorates, where our DFT code's match a calculation with all the electrons."}, "notes": ["Sites are numbered by element in the order of the structure's list, and are given only where an element's atoms differ by 0.05 e or more.", "A Bader charge is not an oxidation state: in a salt it's usually smaller, and in an alloy it also counts how the atoms share the space.", "Our own script averages the atoms' charges, and gives any maximum of the density on a bond between two like atoms of a non-metal or metalloid to those atoms.", "Electrons between the atoms, as in an electride, count as an atom's unless the density has a maximum there.", "The values leave out spin–orbit coupling."], "caution": "The crystal's structure or ground state is in some doubt; see the notes after the results.", "structure": {"cell": {"a": 9.309, "b": 4.466, "c": 21.834}, "sites": [["Sr", "4c", 0.0153, 0.25, 0.0705], ["Sr", "4c", 0.0073, 0.25, 0.7745], ["Sr", "4c", 0.1358, 0.25, 0.5555], ["Sr", "4c", 0.1558, 0.25, 0.3563], ["Au", "4c", 0.2423, 0.25, 0.9541], ["In", "4c", 0.2823, 0.25, 0.1874]], "relaxed_in": "r²SCAN", "starting_structure": "a calculated one from the Alexandria database"}, "values": {"mean_charges_e": {"Sr": 1.17, "Au": -2.42, "In": -2.27}, "charges_of_unlike_sites_e": {"Sr1": 1.14, "Sr2": 1.19, "Sr3": 1.25, "Sr4": 1.13}, "mean_basin_volumes_Å3": {"Sr": 26.0, "Au": 56.8, "In": 66.1}}, "ground_state": {"method": "r²SCAN", "program": "our DFT code", "energy_above_hull_meV_per_atom": 61, "magnetic_order": "ferromagnetic", "kind_of_order_is_decided_in_this_method": false}, "notes_on_the_results": {"notes": ["The remaining notes are on the crystal's structure and ground state.", "The magnetic order is undecided, since a rougher run with opposed spins, which are slight within the atomic spheres, ended near or below parallel spins and wasn't followed up. DFT often gives a metal weak moments that the real one lacks, so this one's may not be real."]}, "run_times": {"this_property": ["Our DFT code, r²SCAN single point with Bader charges (24 atoms, 108 k-points, spin-polarised): 5.4 min on 16 vCPUs (Intel Xeon)."]}}